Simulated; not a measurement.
{"formula": "ScMgPd2", "space_group": "P4/mmm", "property": "Bader charges", "method": {"name": "r²SCAN, with Bader's analysis of the density", "program": "our DFT code", "known_error": "In our tests on over 100 crystals, our DFT code's and VASP's mean charges of an element differed by 0.01 e in the median, and by about 0.3 e at most, in perchlorates, where our DFT code's match a calculation with all the electrons."}, "notes": ["A Bader charge is not an oxidation state: in a salt it's usually smaller, and in an alloy it also counts how the atoms share the space.", "Our own script averages the atoms' charges, and gives any maximum of the density on a bond between two like atoms of a non-metal or metalloid to those atoms.", "Electrons between the atoms, as in an electride, count as an atom's unless the density has a maximum there."], "structure": {"cell": {"a": 3.263, "c": 6.339}, "sites": [["Sc", "1a", 0, 0, 0], ["Mg", "1b", 0, 0, 0.5], ["Pd", "2h", 0.5, 0.5, 0.2529]], "relaxed_in": "r²SCAN", "starting_structure": "a calculated one from the Alexandria database"}, "values": {"mean_charges_e": {"Sc": 1.61, "Mg": 1.57, "Pd": -1.59}, "mean_basin_volumes_Å3": {"Sc": 10.5, "Mg": 5.8, "Pd": 25.6}}, "ground_state": {"method": "r²SCAN", "program": "our DFT code", "energy_above_hull_meV_per_atom": 0, "magnetic_order": "none"}, "run_times": {"this_property": ["Our DFT code, r²SCAN single point with Bader charges (4 atoms, 3,150 k-points): 16 s on 4 vCPUs (AMD EPYC)."]}}